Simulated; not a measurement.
{"property": "formation energy and charge levels of a defect in a 2D semiconductor or insulator", "host": "monolayer GeS (puckered)", "formula": "GeS", "defect": "Sn on a site of Ge beside a vacancy on a site of S across the layer", "symbol": "Sn_Ge–v_S(across)", "series": ["Atoms on a site of Ge, beside a vacancy on a site of S across the layer, in monolayer GeS, with what is put in changing", "Monolayers with Sn on the site of a cation beside a vacancy on the site of an anion across the layer, with the host changing"], "method": "Plane-wave PAW DFT in our DFT code, on a free-standing monolayer that repeats only in its plane, with no symmetry and no vibrations. r²SCAN+rVV10 made 101 rough relaxations in a cell of 48 sites at one k-point, from different sites, remade bonds, random moves and net spins, and from the lowest neutral shapes among 120 relaxations in a learned potential. The search had no starts from the learned potential PET-MAD. In 3,051 other cases its starts gave a neutral form over 0.1 eV (4% of a typical gap) below the other first starts' in 1.0%, and such a form of another defect in 2.4%. That test covered only neutral states. r²SCAN+rVV10 relaxed the lowest few at each charge in the main cell of 100 sites at Γ, and HSE06, which has no dispersion here, relaxed the lowest few of those, and each charge's shape at the next. r²SCAN+rVV10 also tried HSE06's lowest. rev-vdW-DF2 relaxed only r²SCAN+rVV10's lowest, or failing that HSE06's. Each of these three functionals has its own lattice, which is held. Forces were brought under 0.025 eV/Å. The charges from −2 to +2 were tried. The screened hybrid is a single point on HSE06's structure. It is r²SCAN with a share of exact exchange that follows the sheet's calculated screening, from 12% at short range to 100% at long range. Spin–orbit coupling is only in the values that name it, which are single points with any moment along the normal. Each listed charge's lowest state in the main cell was tested by our DFT code's search for lower electronic states. A charged cell is corrected to a lone defect by our own form of the dielectric-slab correction (after Komsa and others, Phys. Rev. X 4, 031044), with r²SCAN+rVV10's static polarisabilities and the far atoms' potentials.", "lab_check_and_known_error": "This kind missed its lab check for levels, sites and ionisation energies, and passed it for the type of doping. The levels were measured by tunnelling in Mo and W dichalcogenides on substrates, while these sheets are free, and are themselves uncertain by 0.1 to 0.35 eV. With spin–orbit shifts added, HSE06's one-electron levels missed 21 measured depths by 0.30 eV on average (14% of the gap, against a mark of 10%), mostly by being shallower, and ordered 87% of clearly different pairs rightly. Its charge transition levels missed 12 by 0.29 eV (15%), the screened hybrid's by 0.27 (14%), and both ordered only 55% rightly. HSE06 had the measured type of doping in 24 of 26 cases, and the site, shape or spin in 10 of 14, some of them measured on thicker crystals, and two hosts' ionisation energies missed by 3% on average. Before doubtful measurements were set aside those were 25 of 29, 10 of 15 and, for three hosts, 6%. No formation energy was checked against a measurement. In r²SCAN+rVV10, and mostly in Mo and W dichalcogenides, a cell about twice as large moved formation energies and levels by 0.02 eV on average (under 1% of the mean energy or gap), though a shallow carrier's can move by 0.2. In that functional VASP repeated 49 formation energies to 0.02 eV on average (0.7% of their mean size), and 99 levels to under 0.01 eV (0.3% of the gap). In 59 cases from across this kind, a search with three times the starts found an HSE06 state that was over 0.1 eV lower (4% of a typical gap) at 10 of 195 charges, by up to 0.85 eV, though at none in a Mo or W dichalcogenide.", "definitions": "A defect counts as named while its guests stay near their sites and no other atom leaves its own by most of a bond. Other defects of the same atoms, such as swaps, weren't searched in full. Charge transition levels are thermodynamic, between the lowest shapes and spins found at each charge, and include the weakly screened energy of charging a sheet in vacuum. Of the band gaps, only the screened hybrid's and G₀W₀'s have that energy too, so a level just beyond another method's edge (a negative depth) can be inside a free sheet's gap. The screened hybrid's depths can be a few tenths of an eV too large, as its gap is mostly wider than G₀W₀'s and lacks spin–orbit coupling. A substrate or a dielectric would narrow the gap, and make donors and acceptors shallower. A carrier spreads over the cell if its mean weight on the outer half of the atoms is over 60% of that on all. A charge that is only such a carrier isn't counted, and a method that doesn't hold a charge has no value for its levels. A defect that is positive at mid-gap acts as a donor, and one that is negative as an acceptor, while a neutral one may still be a deep trap. There two charges are given where a level lies within 0.1 eV, and a neutral defect's spread carrier counts as given up. The screening length is 2π times the in-plane polarisability. One-electron levels are Kohn–Sham eigenvalues above that method's valence band, aligned by the far atoms with no charge correction. They're among the ten bands on either side of the last filled one, less those that spread over the cell. Without spin or spin–orbit coupling each holds two electrons. HSE06's solid reservoirs have r²SCAN+rVV10's cells, which are scaled to its own minimum unless they hold layers, chains or molecules. In a limit that is rich in one of the host's elements, the monolayer sets the other's, and no further compound is considered. A method in which the monolayer is unstable against its elements has no such limits. Heights count from the bent sheet, and nearest atoms are in Å from the defect's middle, with z along the normal. Moments are Hirshfeld's. A small v is a vacancy.", "notes": ["Sn_Ge–v_S(across)(+2) fits the model of its charge poorly, so its correction is less sure.", "Sn_Ge–v_S(across)(+2) ended with another shape in rev-vdW-DF2 than it started with.", "Sn_Ge–v_S(across)(-2) fits the model of its charge poorly, so its correction is less sure.", "In the screened hybrid the charge -2 isn't listed as stable, since it's the lowest only at Fermi levels where the perfect sheet itself traps carriers, or within 0.05 eV of those."], "host_values": {"lattice_constants_Å": {"HSE06": [3.543, 4.653], "r²SCAN+rVV10": [3.533, 4.606], "rev-vdW-DF2": [3.67, 4.376]}, "bonds_in_HSE06_Å": {"Ge–S": [2.4, 2.41]}, "band_gap_eV": {"HSE06": 2.46, "screened hybrid": 3.46, "r²SCAN+rVV10": 1.98, "rev-vdW-DF2": 1.65, "r²SCAN+rVV10 with spin–orbit coupling": 1.96, "G₀W₀ from r²SCAN, on HSE06's structure": 3.44}, "valence_band_from_the_vacuum_eV": {"HSE06": -5.59, "screened hybrid": -6.14, "r²SCAN+rVV10": -5.34, "rev-vdW-DF2": -5.16, "r²SCAN+rVV10 with spin–orbit coupling": -5.34}, "static_screening_length_in_r²SCAN+rVV10_Å": 34.8, "carriers_trapped_by_the_perfect_sheet": {"about": "In the same cells and methods, the sheet with no defect was searched for a pair of holes or of electrons that traps itself, from joined atoms and broken bonds, and in HSE06 for a single carrier, from a few distortions. A positive depth means that they are lower trapped than in the band, and a negative one that the state is metastable. No barrier to trapping was calculated, and none of this was checked against a measurement.", "states": [{"carriers": "an electron", "structure_in_HSE06": "No bond is made or broken. The sheet bends by 0.1 Å across the cell. The largest moment is 0.28 μB, on Ge.", "transition": "(0/-1)", "below_the_conduction_band_eV": {"HSE06": -0.33, "screened hybrid": 0.19}}, {"carriers": "two electrons", "structure_in_HSE06": "One S lies 0.87 Å outwards and 0.64 Å sideways from a site of S, with 2 Ge at 2.31 Å. From it, that site's other neighbours are 1 Ge at 3.06 Å. Of the host's atoms, these have drawn apart: Ge–S from 2.41 to 3.12 Å and Ge–S from 2.41 to 3.13 Å. The sheet bends by 0.4 Å across the cell.", "transition": "(0/-2)", "below_the_conduction_band_eV": {"HSE06": -0.29, "screened hybrid": 0.2, "r²SCAN+rVV10": -0.5}}, {"carriers": "a hole", "structure_in_HSE06": "No bond is made or broken. The sheet bends by 0.2 Å across the cell. The largest moment is 0.40 μB, on Ge.", "transition": "(+1/0)", "above_the_valence_band_eV": {"HSE06": -0.45, "screened hybrid": 0.01}}, {"carriers": "two holes", "structure_in_HSE06": "One S lies 0.40 Å outwards and 1.13 Å sideways from a site of S, with 3 Ge at 2.27, 2.50 and 2.58 Å. From it, that site's other neighbours are 1 Ge at 4.03 Å. The sheet bends by 0.5 Å across the cell.", "transition": "(+2/0)", "above_the_valence_band_eV": {"HSE06": -0.61, "screened hybrid": -0.24, "r²SCAN+rVV10": -0.97}}]}, "formation_energy_eV_per_formula_unit": {"HSE06": -0.44, "r²SCAN+rVV10": -0.32, "rev-vdW-DF2": -0.46}}, "formation_energy_when_neutral_eV": {"from α-Sn, diamond-structure Ge and α-S": {"HSE06": 1.69, "r²SCAN+rVV10": 1.71, "rev-vdW-DF2": 1.73}, "on the two limits": "They are lower bounds, since a guest's own compounds with the host's elements may form first, which can raise them by several eV.", "Ge-rich, with Sn from α-Sn": {"HSE06": 1.25, "r²SCAN+rVV10": 1.39, "rev-vdW-DF2": 1.27}, "S-rich, with Sn from α-Sn": {"HSE06": 1.25, "r²SCAN+rVV10": 1.39, "rev-vdW-DF2": 1.27}}, "energy_to_part_it_into_its_two_neutral_defects_eV": {"HSE06": -0.04, "r²SCAN+rVV10": -0.07, "rev-vdW-DF2": -0.04}, "charge_with_the_Fermi_level_at_mid_gap": {"HSE06": "0", "screened hybrid": "0", "r²SCAN+rVV10": "0", "rev-vdW-DF2": "0"}, "charges_stable_within_the_gap": {"HSE06": [1, 0, -1], "screened hybrid": [1, 0, -1]}, "charge_transition_levels": [{"transition": "(+2/+1)", "from_the_vacuum_eV": {"HSE06": -5.98, "screened hybrid": -6.16, "r²SCAN+rVV10": -6.03, "rev-vdW-DF2": -5.47, "r²SCAN+rVV10 with spin–orbit coupling": -6.03}, "above_the_valence_band_eV": {"HSE06": -0.39, "screened hybrid": -0.02, "r²SCAN+rVV10": -0.69, "rev-vdW-DF2": -0.31, "r²SCAN+rVV10 with spin–orbit coupling": -0.7}, "below_the_conduction_band_eV": {"HSE06": 2.85, "screened hybrid": 3.48, "r²SCAN+rVV10": 2.67, "rev-vdW-DF2": 1.97, "r²SCAN+rVV10 with spin–orbit coupling": 2.65}, "notes_on_the_results": {"caution": ["In HSE06 and the screened hybrid the perfect sheet's own level for trapped holes is deeper than this one or within 0.2 eV of it, so in this step the defect holds them little better, if at all."]}}, {"transition": "(+1/0)", "from_the_vacuum_eV": {"HSE06": -5.25, "screened hybrid": -5.31, "r²SCAN+rVV10": -5.31, "rev-vdW-DF2": -5.02, "r²SCAN+rVV10 with spin–orbit coupling": -5.32}, "above_the_valence_band_eV": {"HSE06": 0.34, "screened hybrid": 0.83, "r²SCAN+rVV10": 0.02, "rev-vdW-DF2": 0.14, "r²SCAN+rVV10 with spin–orbit coupling": 0.02}, "below_the_conduction_band_eV": {"HSE06": 2.12, "screened hybrid": 2.63, "r²SCAN+rVV10": 1.96, "rev-vdW-DF2": 1.52, "r²SCAN+rVV10 with spin–orbit coupling": 1.94}}, {"transition": "(0/-1)", "from_the_vacuum_eV": {"HSE06": -3.48, "screened hybrid": -3.66, "r²SCAN+rVV10": -3.55, "rev-vdW-DF2": -3.5, "r²SCAN+rVV10 with spin–orbit coupling": -3.55}, "above_the_valence_band_eV": {"HSE06": 2.12, "screened hybrid": 2.49, "r²SCAN+rVV10": 1.78, "rev-vdW-DF2": 1.66, "r²SCAN+rVV10 with spin–orbit coupling": 1.78}, "below_the_conduction_band_eV": {"HSE06": 0.34, "screened hybrid": 0.97, "r²SCAN+rVV10": 0.2, "rev-vdW-DF2": 0.0, "r²SCAN+rVV10 with spin–orbit coupling": 0.17}}, {"transition": "(-1/-2)", "from_the_vacuum_eV": {"HSE06": -2.83, "screened hybrid": -2.84, "r²SCAN+rVV10": -2.84, "rev-vdW-DF2": -3.16, "r²SCAN+rVV10 with spin–orbit coupling": -2.84}, "above_the_valence_band_eV": {"HSE06": 2.76, "screened hybrid": 3.3, "r²SCAN+rVV10": 2.5, "rev-vdW-DF2": 1.99, "r²SCAN+rVV10 with spin–orbit coupling": 2.5}, "below_the_conduction_band_eV": {"HSE06": -0.3, "screened hybrid": 0.16, "r²SCAN+rVV10": -0.52, "rev-vdW-DF2": -0.34, "r²SCAN+rVV10 with spin–orbit coupling": -0.54}, "notes_on_the_results": {"caution": ["In HSE06 and the screened hybrid the perfect sheet's own level for trapped electrons is deeper than this one or within 0.2 eV of it, so in this step the defect holds them little better, if at all."]}}], "agreement_of_the_methods": "HSE06, r²SCAN+rVV10 and rev-vdW-DF2 agree on the sign of the formation energy from the elements, and span 0.04 eV, or 2% of the largest. HSE06, screened hybrid, r²SCAN+rVV10 and rev-vdW-DF2 agree on its charge at mid-gap. From the vacuum, the 4 functionals' (+2/+1) levels span 0.69 eV, or 28% of HSE06's gap. From the vacuum, the 4 functionals' (+1/0) levels span 0.29 eV, or 12% of HSE06's gap. From the vacuum, the 4 functionals' (0/-1) levels span 0.18 eV, or 7% of HSE06's gap. From the vacuum, the 4 functionals' (-1/-2) levels span 0.33 eV, or 13% of HSE06's gap.", "states": [{"charge": 2, "method": "HSE06", "net_spin_μB": 0, "structure": "One Sn lies 0.85 Å inwards and 0.76 Å sideways from a site of S, with 2 S at 2.50 and 2.55 Å and 2 Ge at 2.79 and 2.99 Å. From it, that site's other neighbours are 1 Ge at 3.97 Å. A site of Ge is empty, and around it S–S is 3.56 Å, against 3.54 Å in the perfect sheet. The two sites are 2.41 Å apart. The sheet bends by 0.4 Å across the cell.", "Bader_charges_e": ["Sn +0.94"], "one_electron_levels_in_the_gap_eV": {"HSE06": ["1.61: empty, 46% on Ge, 33% on S, 21% on Sn", "1.92: empty, 52% on Ge, 31% on S, 17% on Sn", "2.14: empty, 54% on Ge, 31% on S, 16% on Sn"], "r²SCAN+rVV10 with spin–orbit coupling": ["1.06 (×2): empty", "1.36 (×2): empty", "1.54 (×2): empty"]}, "charge_correction_eV": 2.54, "nearest_atoms": ["Sn 0.22 -0.22 -0.04", "S -1.80 -1.54 0.58", "S 1.65 -1.75 1.41", "Ge 1.67 2.25 -0.88", "Ge 1.52 -2.54 -0.86", "Ge -2.08 2.78 -1.23", "S 3.39 0.62 -0.73", "S -1.82 2.79 1.12", "Ge -3.61 0.04 1.02", "S 1.66 2.85 1.38", "S -3.64 0.96 -1.22", "Ge -1.87 -2.70 -1.59", "Ge 3.54 -0.19 1.58"], "next_states_found": [{"higher_by_eV": {"HSE06": 0.01}, "net_spin_μB": 0, "structure": "One Sn lies 0.77 Å outwards and 0.08 Å sideways from a site of Ge, with 2 S at 2.49 Å. A site of S is empty, and around it Ge–Ge is 4.00 Å, against 3.54 Å in the perfect sheet. The two sites are 2.41 Å apart. The sheet bends by 0.1 Å across the cell."}, {"higher_by_eV": {"HSE06": 0.34}, "net_spin_μB": 0, "structure": "One Ge lies 1.11 Å inwards and 0.72 Å sideways from a site of Ge, with 2 S at 2.23 and 2.27 Å and 1 Sn at 3.01 Å. One Sn lies 0.54 Å outwards and 0.17 Å sideways from a site of Ge, with 2 S at 2.46 and 2.52 Å and 1 Ge at 3.01 Å. A site of S is empty. The sheet bends by 0.5 Å across the cell."}]}, {"charge": 1, "method": "HSE06", "net_spin_μB": 1, "structure": "One Ge lies 0.85 Å inwards and 0.76 Å sideways from a site of Ge, with 2 S at 2.34 Å and 1 Sn at 2.93 Å. One Sn lies 0.38 Å outwards and 0.14 Å sideways from a site of Ge, with 2 S at 2.54 and 2.56 Å and 1 Ge at 2.93 Å. A site of S is empty. The sheet bends by 0.4 Å across the cell.", "largest_moments_μB": ["Ge 0.39", "Sn 0.34"], "Bader_charges_e": ["Ge +0.60", "Sn +0.86"], "one_electron_levels_in_the_gap_eV": {"HSE06": ["0.08: up, filled, 48% on Ge, 29% on S, 23% on Sn", "2.02: up, empty, 70% on Ge, 30% on S", "1.27: down, empty, 50% on Ge, 30% on Sn, 20% on S", "2.08: down, empty, 68% on Ge, 30% on S"], "r²SCAN+rVV10 with spin–orbit coupling": ["0.78: empty", "1.48: empty", "1.55: empty"]}, "charge_correction_eV": 0.66, "nearest_atoms": ["Ge -0.44 0.59 -0.12", "Sn 0.65 -1.22 1.91", "S 2.57 -2.60 0.98", "S -2.53 -0.42 -0.47", "S -0.98 2.06 1.62", "S -1.08 -3.04 1.42", "Ge 2.70 1.64 -0.99", "Ge -4.33 1.22 -0.92", "Ge 2.49 -3.49 -1.29", "Ge -1.00 -3.47 -0.97", "Ge -2.82 -1.40 1.73", "S 0.73 4.13 -0.69", "S 2.53 1.89 1.33", "S -2.74 4.16 -0.74", "S 4.31 -0.13 -0.91", "Ge 4.35 -1.03 1.35"]}, {"charge": 0, "method": "HSE06", "net_spin_μB": 0, "structure": "One Ge lies 0.97 Å inwards and 1.16 Å sideways from a site of S, with 2 S at 2.35 and 2.41 Å, 1 Ge at 2.76 Å and 1 Sn at 2.81 Å. One Sn lies 0.78 Å outwards and 0.35 Å sideways from a site of Ge, with 2 S at 2.57 and 2.60 Å and 1 Ge at 2.81 Å. A site of Ge is empty, and around it S–S is 3.57 Å, against 3.54 Å in the perfect sheet. The sheet bends by 0.5 Å across the cell.", "Bader_charges_e": ["Ge +0.40", "Sn +0.79"], "one_electron_levels_in_the_gap_eV": {"HSE06": ["0.40: filled, 54% on Ge, 25% on S, 21% on Sn", "2.41: empty, 59% on Ge, 34% on S, 7% on Sn"], "r²SCAN+rVV10 with spin–orbit coupling": ["0.29 (×2): filled", "1.90 (×2): empty"]}, "nearest_atoms": ["Ge -0.17 0.42 0.38", "Sn 0.53 -1.36 2.44", "S -2.33 -0.29 -0.43", "Ge 2.02 1.50 -0.90", "S -0.93 2.16 1.76", "S 2.45 -2.67 1.27", "S -1.23 -3.05 1.61", "Ge -4.26 1.28 -0.89", "S 2.43 2.12 1.36", "S 3.97 -0.20 -0.71", "Ge 2.36 -3.30 -1.04", "Ge -2.82 -1.24 1.74", "S -2.77 4.22 -0.71", "Ge 4.17 -1.01 1.53", "Ge -1.04 -3.34 -0.76", "S 0.70 4.27 -0.61"], "next_states_found": [{"higher_by_eV": {"HSE06": 0.18}, "net_spin_μB": 0, "structure": "One Sn lies 0.30 Å sideways from a site of Ge, with 2 S at 2.63 Å. A site of S is empty, and around it Ge–Ge is 2.96 Å, against 3.54 Å in the perfect sheet. The two sites are 2.41 Å apart. The sheet bends by 0.3 Å across the cell."}]}, {"charge": -1, "method": "HSE06", "net_spin_μB": 1, "structure": "One Ge lies 0.62 Å inwards and 0.67 Å sideways from a site of S, with 1 S at 2.41 Å, 1 Ge at 2.61 Å and 1 Sn at 2.74 Å. One Sn lies 0.60 Å outwards and 0.22 Å sideways from a site of Ge, with 2 S at 2.59 and 2.61 Å and 1 Ge at 2.74 Å. A site of Ge is empty, and around it S–S is 3.90 Å, against 3.54 Å in the perfect sheet. The sheet bends by 0.4 Å across the cell.", "largest_moments_μB": ["Ge 0.48", "Sn 0.17", "Ge 0.06", "S 0.05"], "Bader_charges_e": ["Ge +0.16", "Sn +0.72"], "one_electron_levels_in_the_gap_eV": {"HSE06": ["0.46: up, filled, 56% on Ge, 26% on S, 18% on Sn", "0.92: up, filled, 63% on Ge, 25% on S, 12% on Sn", "0.63: down, filled, 60% on Ge, 24% on S, 17% on Sn", "2.14: down, empty, 61% on Ge, 22% on S, 17% on Sn"], "r²SCAN+rVV10 with spin–orbit coupling": ["0.42: filled", "0.56: filled", "0.86: filled", "1.71: empty"]}, "charge_correction_eV": 0.66, "nearest_atoms": ["Ge -0.36 0.11 -0.13", "Sn -0.63 -1.30 2.20", "S 0.71 1.84 1.16", "Ge -2.48 1.37 -0.97", "S -2.55 -2.87 1.39", "S 1.20 -3.01 1.54", "S 2.80 -0.81 -0.81", "S 2.67 4.10 -1.03", "S -2.67 2.15 1.29", "Ge 0.98 -3.31 -0.80", "S -4.16 -0.41 -0.64", "Ge -2.46 -3.42 -0.93", "Ge 4.43 0.81 -1.22", "Ge -4.25 -1.19 1.62", "S -0.86 4.22 -0.85", "Ge 2.91 -1.25 1.48", "Ge 2.61 3.33 1.25"], "next_states_found": [{"higher_by_eV": {"HSE06": 0.11}, "net_spin_μB": 1, "structure": "One Ge lies 0.11 Å outwards and 1.09 Å sideways from a site of S, with 1 S at 2.47 Å, 1 Ge at 2.68 Å and 1 Sn at 2.89 Å. One Sn lies 0.06 Å outwards and 0.23 Å sideways from a site of Ge, with 2 S at 2.67 Å and 1 Ge at 2.89 Å. A site of Ge is empty, and around it S–S is 3.71 Å, against 3.54 Å in the perfect sheet. The sheet bends by 0.3 Å across the cell."}]}, {"charge": -2, "method": "HSE06", "net_spin_μB": 0, "structure": "One Ge lies 0.10 Å outwards and 0.66 Å sideways from a site of S, with 1 S at 2.54 Å, 1 Ge at 2.61 Å and 1 Sn at 2.78 Å. One Sn lies 0.09 Å outwards and 0.21 Å sideways from a site of Ge, with 2 S at 2.68 and 2.70 Å and 1 Ge at 2.78 Å. A site of Ge is empty, and around it S–S is 3.82 Å, against 3.54 Å in the perfect sheet. The sheet bends by 0.4 Å across the cell.", "Bader_charges_e": ["Ge +0.05", "Sn +0.57"], "one_electron_levels_in_the_gap_eV": {"HSE06": ["1.15: filled, 48% on Ge, 35% on Sn, 17% on S", "1.21: filled, 74% on Ge, 24% on S"], "r²SCAN+rVV10 with spin–orbit coupling": ["1.06 (×2): filled", "1.14 (×2): filled"]}, "charge_correction_eV": 2.65, "nearest_atoms": ["Ge -0.27 -0.07 -0.96", "Sn -0.73 -1.03 1.61", "S 0.72 1.63 0.64", "Ge -2.60 1.12 -1.05", "S -2.56 -2.96 1.39", "S 1.16 -2.96 1.52", "S 2.96 -1.08 -0.85", "Ge 0.95 -3.27 -0.78", "S 2.69 4.04 -1.22", "Ge 2.54 3.12 1.02", "Ge -2.50 -3.48 -0.89", "S -4.25 -0.65 -0.63", "Ge 4.52 0.58 -1.34", "Ge -4.31 -1.37 1.64", "S -0.88 4.14 -1.05", "S -2.66 2.02 1.18", "Ge 2.97 -1.36 1.47"], "next_states_found": [{"higher_by_eV": {"HSE06": 0.06}, "net_spin_μB": 0, "structure": "One Ge lies 0.08 Å inwards and 1.12 Å sideways from a site of Ge, with 1 S at 2.42 Å, 1 Ge at 2.63 Å and 1 Sn at 2.73 Å. From it, that site's other neighbours are 1 S at 3.48 Å. One Sn lies 1.46 Å inwards and 1.06 Å sideways from a site of Ge, with 2 S at 2.46 and 2.71 Å and 2 Ge at 2.73 and 2.79 Å. A site of S is empty. Of the host's atoms, these have drawn apart: Ge–S from 2.40 to 4.14 Å. The sheet bends by 0.3 Å across the cell."}]}], "lowest_neutral_shapes_of_the_search": [{"method": "r²SCAN+rVV10, roughly, in the small cell", "above_the_lowest_eV": 0.0, "net_spin_μB": 0, "structure": "One Ge lies 0.84 Å inwards and 1.16 Å sideways from a site of S, with 2 S at 2.36 and 2.42 Å, 1 Ge at 2.78 Å and 1 Sn at 2.79 Å. One Sn lies 0.69 Å outwards and 0.25 Å sideways from a site of Ge, with 2 S at 2.58 Å and 1 Ge at 2.79 Å. A site of Ge is empty, and around it S–S is 3.54 Å, against 3.53 Å in the perfect sheet. The sheet bends by 0.2 Å across the cell."}, {"method": "r²SCAN+rVV10, roughly, in the small cell", "above_the_lowest_eV": 0.01, "net_spin_μB": 0, "structure": "One Ge lies 1.13 Å inwards and 0.97 Å sideways from a site of Ge, with 2 S at 2.34 and 2.37 Å, 1 Ge at 2.64 Å and 1 Sn at 2.81 Å. One Ge lies 0.12 Å outwards and 1.14 Å sideways from a site of Ge, with 2 S at 2.40 and 2.55 Å and 1 Ge at 2.64 Å. From it, that site's other neighbours are 1 S at 3.52 Å. One Sn lies 0.59 Å outwards and 0.15 Å sideways from a site of Ge, with 2 S at 2.58 Å and 1 Ge at 2.81 Å. A site of S is empty. The sheet bends by 0.2 Å across the cell."}, {"method": "r²SCAN+rVV10, roughly, in the small cell", "above_the_lowest_eV": 0.06, "net_spin_μB": 0, "structure": "One Sn lies 0.33 Å sideways from a site of Ge, with 2 S at 2.64 Å. A site of S is empty, and around it Ge–Ge is 3.00 Å, against 3.53 Å in the perfect sheet. The two sites are 2.40 Å apart."}, {"method": "r²SCAN+rVV10, roughly, in the small cell", "above_the_lowest_eV": 0.48, "net_spin_μB": 0, "structure": "One S lies 1.09 Å outwards and 0.49 Å sideways from a site of S, with 1 Ge at 2.28 Å and 1 Sn at 2.44 Å. From it, that site's other neighbours are 1 Ge at 4.31 Å. One Sn lies 1.02 Å inwards and 1.36 Å sideways from a site of S, with 2 S at 2.44 and 2.63 Å and 2 Ge at 2.83 and 2.85 Å. A site of Ge is empty. A site of S is empty, and around it Ge–Ge is 3.52 Å, against 3.53 Å in the perfect sheet. The sheet bends by 0.4 Å across the cell."}], "run_times": ["r²SCAN+rVV10 single point in our DFT code (48 atoms): 17 s on 4 vCPUs (AMD EPYC).", "r²SCAN+rVV10 rough relaxations of the search, up to eight in turn, in our DFT code, 20 runs (47 atoms): 65 to 1,222 s each on 4 vCPUs (AMD EPYC 9755).", "relaxations with a learned potential, and not DFT (47 atoms): 7 s on one shared H100.", "r²SCAN+rVV10 single point in our DFT code, 7 runs (99 to 100 atoms): 32 to 137 s each on 16 vCPUs (AMD EPYC, AMD EPYC 9755, Intel Xeon).", "r²SCAN+rVV10 relaxation in our DFT code, 16 runs (99 atoms): 121 to 468 s each on 16 vCPUs (AMD EPYC 9755).", "HSE06 single point in our DFT code (100 atoms): 12 s on one H200.", "HSE06 relaxation in our DFT code, 22 runs (99 atoms): 13 to 32 s each on one H100.", "HSE06 search for a lower electronic state in our DFT code, 7 runs (99 atoms): 25 to 39 s each on one H100.", "r²SCAN+rVV10 search for a lower electronic state in our DFT code, 8 runs (99 atoms): 185 to 356 s each on 16 vCPUs (AMD EPYC 9755).", "screened hybrid single point in our DFT code (100 atoms): 23 s on one H200.", "screened hybrid single point with a search for a lower electronic state in our DFT code, 5 runs (99 atoms): 32 to 83 s each on one H100.", "rev-vdW-DF2 single point in our DFT code (100 atoms): 49 s on 16 vCPUs (Intel Xeon).", "rev-vdW-DF2 relaxation with a search for a lower electronic state in our DFT code, 5 runs (99 atoms): 186 to 377 s each on 16 vCPUs (AMD EPYC 9755).", "r²SCAN+rVV10 spin–orbit single point in our DFT code (100 atoms): 9 s on one H200.", "r²SCAN+rVV10 spin–orbit single point with a search for a lower electronic state in our DFT code, 5 runs (99 atoms): 11 to 25 s each on one H100."]}